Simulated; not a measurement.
{"formula": "Sr2Ca5Sn3N2", "space_group": "Cmmm", "property": "electric field gradients and quadrupole couplings", "method": {"name": "r²SCAN", "program": "dft", "known_error": "In our tests on 74 crystals, 83 quadrupole couplings of various elements lay typically 10% from the measured ones, and within 25% four times in five, though small ones can be far off."}, "notes": ["The gradients are for atoms at rest. Vzz is the tensor's principal value of largest size. A coupling is the size of eQVzz/h, for the isotope's tabulated quadrupole moment Q (Stone, IAEA, INDC(NDS)-0833, 2021). A site's number counts its element's sites in the structure's order.", "Spin–orbit coupling is left out, which can move the gradients at and beside Sn. In our tests it moved some heavy elements' by next to nothing, and Bi's in Bi₂Se₃ by over half."], "caution": "Some of these results are doubtful; see the notes after them.", "values": {"sites": {"Sr": {"Vzz_1e21_V_per_m2": -16.3, "asymmetry": 0.16, "isotope": "87Sr", "quadrupole_coupling_size_MHz": 120, "highest_NQR_line_MHz": 20.0}, "Ca1": {"Vzz_1e21_V_per_m2": -6.48, "asymmetry": 0.05, "isotope": "43Ca", "quadrupole_coupling_size_MHz": 6.39, "highest_NQR_line_MHz": 1.37}, "Ca2": {"Vzz_1e21_V_per_m2": -8.72, "asymmetry": 0.0, "isotope": "43Ca", "quadrupole_coupling_size_MHz": 8.61, "highest_NQR_line_MHz": 1.84}, "Ca3": {"Vzz_1e21_V_per_m2": -5.48, "asymmetry": 0.16, "isotope": "43Ca", "quadrupole_coupling_size_MHz": 5.41, "highest_NQR_line_MHz": 1.16}, "Sn1": {"Vzz_1e21_V_per_m2": -4.73, "asymmetry": 0.98}, "Sn2": {"Vzz_1e21_V_per_m2": -22.0, "asymmetry": 0.51}, "N": {"Vzz_1e21_V_per_m2": 0.42, "asymmetry": 0.65, "Vzz_axis": "along a (towards a neighbouring Ca)", "isotope": "14N", "quadrupole_coupling_size_MHz": 0.209, "highest_NQR_line_MHz": 0.191}}}, "structure": {"cell": {"a": 4.877, "b": 24.128, "c": 5.194}, "sites": [["Sr", "4i", 0, 0.4017, 0], ["Ca", "2c", 0.5, 0, 0.5], ["Ca", "4j", 0, 0.0972, 0.5], ["Ca", "4j", 0, 0.302, 0.5], ["Sn", "2a", 0, 0, 0], ["Sn", "4i", 0, 0.21, 0], ["N", "4j", 0, 0.3954, 0.5]], "relaxed_in": "r²SCAN", "starting_structure": "a calculated one from the Open Quantum Materials Database"}, "ground_state": {"method": "r²SCAN", "program": "dft", "energy_above_hull_meV_per_atom": 10, "magnetic_order": "none"}, "notes_on_the_results": {"notes": ["By Löwdin's projections, N's p orbital along the axis of Vzz holds 1.43 electrons, and the two across it 1.44 each on average. These counts move charge from anions to cations, so they compare only between sites with like neighbours, and to about 0.03 electron. In our tests an imbalance of under 0.2 electron followed the gradient poorly.", "At Sr, Ca1, Ca2, Ca3, Sn1 and Sn2, a coarser mesh of k-points may change the gradient by up to a quarter, or by 0.04 × 10²¹ V/m² where it is small.", "Where the asymmetry is near 1, Vzz's sign and axis say little.", "The remaining notes are on the crystal's structure and ground state.", "The ground state's bands, in r²SCAN, touch or overlap only slightly, and that functional can close a real gap."]}, "run_times": {"this_property": ["r²SCAN single point with electric field gradients, 2 runs (12 atoms): 12 s (320 k-points) and 19 s (640 k-points) on 16 vCPUs (AMD EPYC).", "r²SCAN single point (12 atoms, 320 k-points): 12 s on 16 vCPUs (AMD EPYC).", "Together these used 11 vCPU-minutes."]}}